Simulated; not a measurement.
{"formula": "CsTl2AlF6", "space_group": "R-3m", "property": "refractive index and optical absorption", "method": {"name": "r²SCAN by independent particles, moved to HSE06's gap, without excitons, local fields, phonons or spin–orbit coupling", "program": "dft", "known_error": "In our tests on 54 crystals with direct gaps over 1.2 eV, it missed the refractive index measured below the gap by 3% on average, while Abbe numbers were about a quarter too high, and absorption near the edge was often only half the measured."}, "notes": ["The onsets share the error of HSE06's gap. In our tests on ten halides of Tl or Pb, HSE06 without spin–orbit coupling missed the measured gap by 0.3 eV on average, either way.", "In our tests on five halides of Tl or Pb, HSE06's gap with the coupling was 0.4 to 1.0 eV narrower than the measured one.", "Coordinates of k are in the reciprocal axes of the conventional cell.", "The remaining notes are on the crystal's structure and ground state.", "Without spin–orbit coupling, the gap in r²SCAN of a halide of Tl or Pb is typically about 10% too narrow.", "With spin–orbit coupling a gap in r²SCAN is usually too narrow, so it needn't be nearer the real one than the gap without."], "caution": "Some of these results are doubtful; see the notes after them.", "values": {"refractive_index_at_long_wavelengths": 1.63, "electronic_permittivity": 2.66, "refractive_index_at_589_nm": 1.66, "refractive_index_at_589_nm_by_polarisation": {"across c": 1.66, "along c": 1.65}, "birefringence_at_long_wavelengths": 0.006, "birefringence_at_589_nm": 0.005, "abbe_number": 37, "onset_of_direct_absorption_at_1_per_μm_eV": 5.75, "onset_above_band_gap_eV": 0.0, "onset_of_direct_absorption_at_10_per_μm_eV": 5.92, "direct_absorption_at_589_nm_per_μm": 0, "efficiency_of_an_ideal_solar_cell_0.5_μm_thick_by_direct_absorption_percent": 0.0}, "structure": {"cell": {"a": 5.908, "c": 19.863}, "sites": [["Cs", "3a", 0, 0, 0], ["Tl", "6c", 0, 0, 0.2128], ["Al", "3b", 0, 0, 0.5], ["F", "18h", 0.1471, 0.8529, 0.5516]], "relaxed_in": "r²SCAN", "starting_structure": "a calculated one from the Open Quantum Materials Database"}, "ground_state": {"method": "r²SCAN", "program": "dft", "energy_above_hull_meV_per_atom": 12, "magnetic_order": "none"}, "notes_on_the_results": {"notes": ["Every transition is moved up by 0.71 eV, which makes the least direct gap 5.75 eV, as in HSE06. That is also its band gap.", "The transition across r²SCAN's least direct gap, at the zone-boundary point k = (0, 0.5, 1), is allowed: its Kane energy 2|p|²/m is 3.05 eV, as a mean over polarisations (3.5 across c and 2.2 along c).", "Up to 13 eV, the mean ε₂, smoothed by 0.1 eV, has 5 peaks, of which the lowest in energy and the most prominent are 3.7 at 6.8 eV, 4.5 at 8.0 eV, 3.0 at 8.6 eV and 1.3 at 12.1 eV.", "Spin–orbit coupling, which is left out, narrows the least direct gap by 0.19 eV, and may move the onsets by as much."]}, "run_times": {"this_property": ["HSE06 single point with band energies (10 atoms, 25 k-points, bands at 4 k-points): 12 s on 16 vCPUs (Intel Xeon).", "r²SCAN single point with independent-particle optics (10 atoms, 108 k-points, 79 bands, k·p interpolation between the k-points): 43 s on 4 vCPUs (Intel Xeon).", "r²SCAN single point with independent-particle optics (10 atoms, 108 k-points, 1 k-point for the optics, 24 empty bands): 13 s on 4 vCPUs (Intel Xeon).", "Together these used 6.9 vCPU-minutes."]}}